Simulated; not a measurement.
{"property": "core-level binding energies and their shifts (XPS)", "surface": "bare Co(0001)", "species": "Mo(CO)6 (hexacarbonylmolybdenum), adsorbed whole. Its Mo is bonded to 2 Co of the surface; 1 of its C is bonded to 2 Co of the surface; 2 of its C are each bonded to 3 Co of the surface; 3 of its O are each bonded to 1 Co of the surface.", "structure_from": "r²SCAN+rVV10 in our DFT code relaxed it, after a search with a learned potential. It's the lowest structure found in which the adsorbate stays whole, but the search also met a lower product of a reaction. In that functional it lies at -2.49 eV from the clean slab and the free adsorbate.", "series": ["Core levels after adsorption of the metal carbonyls on bare Co(0001), changing the metal", "Core levels after adsorption of compounds of Mo on bare Co(0001), changing the ligands", "Core levels after adsorption of Mo(CO)6 on the close-packed faces of bare metals, changing the metal", "Core levels after adsorption of Mo(CO)6 on the metals, nitrides and oxides that meet in selective deposition, changing the surface"], "slab": "The slab was cut from the bulk crystal, with 4 atomic layers. The lowest 2 are held at the bulk's places. Here its cell has 64 Co, Mo, 6 C and 6 O in all, on 0.84 nm², which makes 1.19 of the added species per nm².", "definition": "A binding energy is the energy that takes one electron out of that atom's core shell, with the other electrons relaxed and the nuclei held, as in the main line of an X-ray photoelectron spectrum (XPS). It counts from the Fermi level. For a shift from a gas, the clean face's work function is added. A shift is this line less the other, so that a positive one is a higher binding energy. Its initial-state part is the change in the depth of the shell's Kohn–Sham level without a hole, and its final-state part is the rest, which is negative where the hole is better screened. Satellites, multiplets and vibrations are left out.", "method": "Plane-wave PAW DFT in VASP 6.6.1, in r²SCAN, RPBE and PBEsol, all on that one structure, with a cutoff of 450 eV, real-space projectors, Gaussian smearing of 0.15 eV, a shifted 3×3 mesh, and the Coulomb kernel cut off across the vacuum. The PAW files are Co, Mo_sv, C and O. Each energy is the difference of two self-consistent total energies, with and without the hole (ΔSCF). The hole is spherical and has no spin, and the rest of the core is frozen. The runs are spin-polarised, with a free moment. The electron goes to the Fermi level. Our own classical correction, for a charge and its mirror image with the calculated dipole, takes out the repulsion of the hole's periodic images. Charges are Bader's, from critic2, and count the hole's own. They're only a rough guide to a shift, since a hole makes its atom's basin swell, and the border between two atoms of one element moves easily. So a species' gain of Bader electrons overstates what the hole draws from the slab, most of all where its atom is bonded to the surface. A bond here is a distance within about 0.4 Å of the sum of two covalent radii.", "scale": "The calculation gives only differences, so each functional is made to match one measured line of each element, which no shift depends on: Mo 3d5/2 at 227.9 eV from the Fermi level in molybdenum (as given by the X-Ray Data Booklet); O 1s at 539.9 eV in H2O gas (as given by Ozaki et al., 2016); C 1s at 290.84 eV in CH4 gas (as given by Wang and Chong, 2025); Co 2p3/2 at 778.06 eV from the Fermi level in CoTe₂ (as given by Shelke et al., 2025).", "known_errors": "Our lab check was on faces of metals, clean and with atoms or small molecules. r²SCAN missed 19 measured shifts of the substrate's own top atoms by 0.07 eV on average, or 20% of their mean size (RPBE by 0.06 eV and PBEsol by 0.06 eV), and by 0.1 at most, and had the right sign in 15 of the 15 of 0.2 eV or more. It missed 34 binding energies by 0.20 eV on average, or 0.05% (RPBE by 0.26 eV and PBEsol by 0.27 eV), and by 0.7 at most. In a change of those from one species or surface to another it missed by 0.29 eV, or 23% of the changes' mean size. That met our own marks. It had no case like this one, with such a species on this sort of substrate, so these values' errors may be larger. A transition metal's own line in a compound is less sure: r²SCAN missed 6 measured shifts of Ti, Cr, Fe and Co between gases by 0.45 eV on average, or 18% (HSE06 by 0.30 eV). The scale of Mo and Co is set in a metallic crystal, and carries over to other materials less well. On such scales r²SCAN's binding energies of gases were off from measurements by -0.1 to +0.1 eV for Sn, -1.2 to -0.3 eV for Ti, -1.1 to -0.3 eV for Cr, +0.3 to +0.4 eV for Fe and +0.2 to +0.9 eV for Co (at most 0.3%), and no other element was tested. A distance between such a line and another element's has that error too, and shifts between like compounds should be surer. On the molecules by which we chose the PAW files, r²SCAN's shifts differed on average from those of all-electron PySCF, whose whole core relaxes, by 0.17 eV for Mo (3%; 4 molecules; 0.04 eV in the final-state part alone), 0.03 eV for O (2%; 8 molecules; 0.05 eV in the final-state part alone), 0.05 eV for C (1%; 10 molecules; 0.03 eV in the final-state part alone) and 0.04 eV for Co (5%; 2 molecules; 0.17 eV in the final-state part alone). In tests on Al, Cu or Ru, a line moved by 0.02 eV on average and 0.07 at most with the holes twice as far apart, at the same coverage (6 holes, in PBEsol); by 0.01 eV on average and 0.02 at most with a finer k-mesh (6 holes, in PBEsol); by 0.04 eV on average and 0.14 at most with a cutoff of 600 eV and exact projectors (6 holes, in r²SCAN). At the top of a tall species the holes' distance moved one by 0.11 eV. No thicker slab of a metal was tested. No shift of a surface species from a free molecule was checked against measurements, and such a one also has the error of the face's vacuum level. The lines are for this coverage, and include the field of the species in the other cells. In three PBEsol tests outside metals, a quarter of the coverage moved a line by 0.14 to 0.37 eV, or 14 to 27% of the species' change to the vacuum level. A line also depends on its structure: bonds 0.02 Å shorter moved one molecule's Hf 4f by 0.22 eV.", "substrate": {"about": "Its own lines are of a hole in a supercell of 36 atoms of the bulk crystal, at the slab's calculated lattice. The scales' crystals have lattices of their own, so even a pure metal's line can differ a little from the one that sets its scale.", "binding_energy_eV": {"Co 2p3/2": {"r²SCAN": 778.42, "RPBE": 778.29, "PBEsol": 778.35}}, "clean_face's_work_function_eV": {"r²SCAN": 5.01, "RPBE": 4.78, "PBEsol": 5.1}, "work_function_with_the_species_in_r²SCAN_eV": 5.27}, "lines": [{"line": "Mo 3d5/2", "atom": "Mo1", "which_is": "Mo in Mo(CO)6, bonded to 6 C, and to 2 Co of the surface", "atoms_like_it_with_itself": 1, "bond_lengths_ang": {"C": [2.02, 2.02, 2.04, 2.14, 2.28, 2.28], "surface Co": [2.62, 2.66]}, "height_over_the_clean_face's_outermost_heavy_atom_ang": 2.4, "binding_energy_eV": {"r²SCAN": 227.86, "RPBE": 227.89, "PBEsol": 227.84}, "shifts": [{"from": "free Mo(CO)6's Mo bonded to 6 C", "eV": {"r²SCAN": -1.97, "RPBE": -2.04, "PBEsol": -1.85}, "initial-state_part_in_r²SCAN_eV": 0.51, "final-state_part_in_r²SCAN_eV": -2.48}], "in_r²SCAN": {"bader_charge_without_and_with_the_hole_e": [1.29, 0.94], "species'_gain_of_bader_electrons_with_the_hole": 0.97, "correction_for_the_hole's_images_already_included_eV": -0.01}}, {"line": "O 1s", "atom": "O2", "which_is": "O in Mo(CO)6, bonded to C, and to Co of the surface", "atoms_like_it_with_itself": 3, "bond_lengths_ang": {"C": [1.23], "surface Co": [2.09]}, "height_over_the_clean_face's_outermost_heavy_atom_ang": 2.1, "binding_energy_eV": {"r²SCAN": 530.78, "RPBE": 530.79, "PBEsol": 530.92}, "shifts": [{"from": "free Mo(CO)6's O bonded to C", "eV": {"r²SCAN": -3.99, "RPBE": -3.99, "PBEsol": -3.77}, "initial-state_part_in_r²SCAN_eV": -0.82, "final-state_part_in_r²SCAN_eV": -3.17}], "in_r²SCAN": {"bader_charge_without_and_with_the_hole_e": [-1.13, -0.77], "species'_gain_of_bader_electrons_with_the_hole": 0.91, "range_of_the_like_atoms'_initial-state_shifts_from_this_one_eV": [-0.03, 0.31], "correction_for_the_hole's_images_already_included_eV": 0.0}}, {"line": "C 1s", "atom": "C3", "which_is": "C in Mo(CO)6, bonded to O and Mo, and to 3 Co of the surface", "atoms_like_it_with_itself": 2, "bond_lengths_ang": {"O": [1.23], "Mo": [2.28], "surface Co": [1.95, 2.06, 2.08]}, "height_over_the_clean_face's_outermost_heavy_atom_ang": 1.6, "binding_energy_eV": {"r²SCAN": 285.13, "RPBE": 285.17, "PBEsol": 285.38}, "shifts": [{"from": "free Mo(CO)6's C bonded to O and Mo", "eV": {"r²SCAN": -3.26, "RPBE": -3.1, "PBEsol": -2.91}, "initial-state_part_in_r²SCAN_eV": 0.01, "final-state_part_in_r²SCAN_eV": -3.27}], "in_r²SCAN": {"bader_charge_without_and_with_the_hole_e": [0.38, -0.31], "species'_gain_of_bader_electrons_with_the_hole": 1.11, "moment_without_and_with_the_hole_muB": [-0.08, -0.14], "correction_for_the_hole's_images_already_included_eV": 0.0}}, {"line": "C 1s", "atom": "C4", "which_is": "C in Mo(CO)6, bonded to O and Mo, and to 2 Co of the surface", "atoms_like_it_with_itself": 1, "bond_lengths_ang": {"O": [1.21], "Mo": [2.14], "surface Co": [1.9, 2.25]}, "height_over_the_clean_face's_outermost_heavy_atom_ang": 1.7, "binding_energy_eV": {"r²SCAN": 285.64, "RPBE": 285.59, "PBEsol": 285.79}, "shifts": [{"from": "free Mo(CO)6's C bonded to O and Mo", "eV": {"r²SCAN": -2.75, "RPBE": -2.69, "PBEsol": -2.51}, "initial-state_part_in_r²SCAN_eV": 0.32, "final-state_part_in_r²SCAN_eV": -3.07}], "in_r²SCAN": {"bader_charge_without_and_with_the_hole_e": [0.52, -0.17], "species'_gain_of_bader_electrons_with_the_hole": 1.06, "correction_for_the_hole's_images_already_included_eV": 0.0}}, {"line": "O 1s", "atom": "O5", "which_is": "O in Mo(CO)6, bonded to C", "atoms_like_it_with_itself": 3, "bond_lengths_ang": {"C": [1.14]}, "height_over_the_clean_face's_outermost_heavy_atom_ang": 4.1, "doubt": "The hole draws much of an electron from the slab, although it lies over 4 Å above the surface. That state may be weak in a spectrum, whose main line would then lie higher.", "binding_energy_eV": {"r²SCAN": 532.46, "RPBE": 532.36, "PBEsol": 532.42}, "shifts": [{"from": "free Mo(CO)6's O bonded to C", "eV": {"r²SCAN": -2.31, "RPBE": -2.42, "PBEsol": -2.27}, "initial-state_part_in_r²SCAN_eV": -0.06, "final-state_part_in_r²SCAN_eV": -2.25}], "in_r²SCAN": {"bader_charge_without_and_with_the_hole_e": [-1.13, -0.72], "species'_gain_of_bader_electrons_with_the_hole": 0.88, "range_of_the_like_atoms'_initial-state_shifts_from_this_one_eV": [0.0, 0.2], "correction_for_the_hole's_images_already_included_eV": -0.03}}, {"line": "C 1s", "atom": "C6", "which_is": "C in Mo(CO)6, bonded to O and Mo", "atoms_like_it_with_itself": 3, "bond_lengths_ang": {"O": [1.14], "Mo": [2.02]}, "height_over_the_clean_face's_outermost_heavy_atom_ang": 3.5, "binding_energy_eV": {"r²SCAN": 285.84, "RPBE": 285.67, "PBEsol": 285.87}, "shifts": [{"from": "free Mo(CO)6's C bonded to O and Mo", "eV": {"r²SCAN": -2.54, "RPBE": -2.61, "PBEsol": -2.43}, "initial-state_part_in_r²SCAN_eV": 0.04, "final-state_part_in_r²SCAN_eV": -2.58}], "in_r²SCAN": {"bader_charge_without_and_with_the_hole_e": [0.91, 0.25], "species'_gain_of_bader_electrons_with_the_hole": 0.93, "moment_without_and_with_the_hole_muB": [0.0, -0.19], "range_of_the_like_atoms'_initial-state_shifts_from_this_one_eV": [0.0, 0.1], "correction_for_the_hole's_images_already_included_eV": -0.01}}, {"line": "Co 2p3/2", "atom": "Co7", "which_is": "surface Co bonded to 9 Co, and to 2 C and Mo of the species", "atoms_like_it_with_itself": 1, "bond_lengths_ang": {"Co": "2.43 to 2.60", "species C": [2.06, 2.12], "species Mo": [2.66]}, "height_over_the_clean_face's_outermost_heavy_atom_ang": 0.2, "doubt": "The atom has a moment, so its measured line is split by the hole's spin, and this is only about the mean of those parts.", "binding_energy_eV": {"r²SCAN": 778.27, "RPBE": 778.21, "PBEsol": 778.26}, "shifts": [{"from": "the substrate's own line", "eV": {"r²SCAN": -0.14, "RPBE": -0.08, "PBEsol": -0.09}, "initial-state_part_in_r²SCAN_eV": -0.21, "final-state_part_in_r²SCAN_eV": 0.07}], "in_r²SCAN": {"bader_charge_without_and_with_the_hole_e": [0.14, 0.04], "moment_without_and_with_the_hole_muB": [1.5, 0.31], "correction_for_the_hole's_images_already_included_eV": 0.0}}, {"line": "Co 2p3/2", "atom": "Co8", "which_is": "surface Co bonded to 9 Co, and to C and O of the species", "atoms_like_it_with_itself": 3, "bond_lengths_ang": {"Co": "2.41 to 2.53", "species C": [2.08], "species O": [2.09]}, "height_over_the_clean_face's_outermost_heavy_atom_ang": 0.0, "doubt": "The atom has a moment, so its measured line is split by the hole's spin, and this is only about the mean of those parts.", "binding_energy_eV": {"r²SCAN": 778.38, "RPBE": 778.21, "PBEsol": 778.27}, "shifts": [{"from": "the substrate's own line", "eV": {"r²SCAN": -0.04, "RPBE": -0.08, "PBEsol": -0.08}, "initial-state_part_in_r²SCAN_eV": -0.12, "final-state_part_in_r²SCAN_eV": 0.08}], "in_r²SCAN": {"bader_charge_without_and_with_the_hole_e": [0.17, 0.05], "moment_without_and_with_the_hole_muB": [1.7, 0.44], "correction_for_the_hole's_images_already_included_eV": 0.0}}, {"line": "Co 2p3/2", "atom": "Co9", "which_is": "surface Co bonded to 9 Co, and to C and Mo of the species", "atoms_like_it_with_itself": 1, "bond_lengths_ang": {"Co": "2.38 to 2.60", "species C": [1.9], "species Mo": [2.62]}, "height_over_the_clean_face's_outermost_heavy_atom_ang": 0.0, "doubt": "The atom has a moment, so its measured line is split by the hole's spin, and this is only about the mean of those parts.", "binding_energy_eV": {"r²SCAN": 778.41, "RPBE": 778.3, "PBEsol": 778.35}, "shifts": [{"from": "the substrate's own line", "eV": {"r²SCAN": -0.01, "RPBE": 0.01, "PBEsol": -0.01}, "initial-state_part_in_r²SCAN_eV": -0.06, "final-state_part_in_r²SCAN_eV": 0.05}], "in_r²SCAN": {"bader_charge_without_and_with_the_hole_e": [-0.03, -0.1], "moment_without_and_with_the_hole_muB": [1.46, 0.28], "correction_for_the_hole's_images_already_included_eV": 0.0}}, {"line": "Co 2p3/2", "atom": "Co10", "which_is": "surface Co bonded to 9 Co, and to C of the species", "atoms_like_it_with_itself": 2, "bond_lengths_ang": {"Co": "2.45 to 2.54", "species C": [1.91]}, "height_over_the_clean_face's_outermost_heavy_atom_ang": 0.2, "doubt": "The atom has a moment, so its measured line is split by the hole's spin, and this is only about the mean of those parts.", "binding_energy_eV": {"r²SCAN": 778.32, "RPBE": 778.19, "PBEsol": 778.23}, "shifts": [{"from": "the substrate's own line", "eV": {"r²SCAN": -0.09, "RPBE": -0.11, "PBEsol": -0.12}, "initial-state_part_in_r²SCAN_eV": -0.16, "final-state_part_in_r²SCAN_eV": 0.07}], "in_r²SCAN": {"bader_charge_without_and_with_the_hole_e": [0.09, -0.01], "moment_without_and_with_the_hole_muB": [1.53, 0.29], "range_of_the_like_atoms'_initial-state_shifts_from_this_one_eV": [0.0, 0.05], "correction_for_the_hole's_images_already_included_eV": 0.0}}], "agreement_of_the_functionals": {"shifts_whose_sign_they_agree_on": 6, "shifts_whose_sign_they_disagree_on": 0, "other_shifts_within_0.1_eV_of_zero_in_one_or_more": 4, "their_mean_span": "0.15 eV, or 9% of the shifts' mean size"}, "clean_face's_top_atoms'_binding_energies_in_r²SCAN_eV": ["Co bonded to 9 Co, 0.0 Å deep: 778.28", "Co bonded to 12 Co, 1.9 Å deep: 778.47"], "structure": {"about": "In Å, with z along the outward normal. The atoms with lines are numbered, and the rest of the species and the slab's nearest atoms follow.", "cell_ang": [[9.853, 0.0, 0.0], [-4.927, 8.533, 0.0], [0.0, 0.0, 21.0]], "atoms": ["Mo1 0.00 0.00 0.00", "O2 3.04 -0.99 -0.28", "C3 2.07 -0.48 -0.82", "C4 -1.03 1.74 -0.71", "O5 1.40 2.24 1.73", "C6 -1.67 -0.04 1.12", "Co7 0.77 -1.28 -2.21", "Co8 3.27 -1.25 -2.34", "Co9 -0.50 0.99 -2.37", "Co10 -1.69 -1.19 -2.21", "C 0.89 1.43 1.11", "C 0.72 -1.26 1.43", "O 1.10 -1.93 2.27", "O -2.62 -0.07 1.76", "O -1.62 2.71 -0.27", "C -0.67 -2.02 -0.83", "O -0.71 -3.11 -0.27", "Co 1.94 0.90 -2.20", "Co -0.48 -3.40 -2.35", "Co -1.74 3.10 -2.35", "Co -1.72 1.65 -4.31", "Co 4.43 -0.51 -4.32", "Co -0.48 -0.50 -4.26", "Co 0.75 1.63 -4.33", "Co 3.20 -2.62 -4.33", "Co 1.97 -0.50 -4.24", "Co 4.47 -3.35 -2.44", "Co 1.99 -3.36 -2.46", "Co 0.77 3.07 -2.44", "Co 5.72 -1.21 -2.42", "Co -2.97 0.89 -2.41", "Co 4.44 0.92 -2.41", "Co 0.73 -2.62 -4.31", "Co -1.72 -2.61 -4.27", "Co -2.97 -3.35 -2.40", "Co -2.93 -0.51 -4.32", "Co 3.19 3.01 -2.41", "Co 4.42 -4.77 -4.33", "Co 0.72 -5.50 -2.43", "Co 5.67 -2.64 -4.34", "Co 3.18 1.62 -4.30"]}, "run_times": ["the ground state of a slab in VASP, in PBEsol and then RPBE and then r²SCAN (77 atoms): 6,274 s on 16 vCPUs (AMD EPYC).", "a core hole of a slab in VASP, in PBEsol and then RPBE and then r²SCAN, 10 runs (77 atoms): 3,447 to 8,393 s each on 16 vCPUs (AMD EPYC, Intel Xeon)."]}